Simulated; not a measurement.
{"formula": "La2AgIn", "space_group": "Pmm2", "property": "electric field gradients and quadrupole couplings", "method": {"name": "r²SCAN", "program": "dft", "known_error": "In our tests on 74 crystals, 83 quadrupole couplings of various elements lay typically 10% from the measured ones, and within 25% four times in five, though small ones can be far off."}, "notes": ["The gradients are for atoms at rest. Vzz is the tensor's principal value of largest size. A coupling is the size of eQVzz/h, for the isotope's tabulated quadrupole moment Q (Stone, IAEA, INDC(NDS)-0833, 2021). A site's number counts its element's sites in the structure's order.", "Spin–orbit coupling is left out, which can move the gradients at and beside In. In our tests it moved some heavy elements' by next to nothing, and Bi's in Bi₂Se₃ by over half."], "caution": "Some of these results are doubtful; see the notes after them.", "structure": {"cell": {"a": 3.849, "b": 5.247, "c": 5.67}, "sites": [["La", "1a", 0, 0, 0], ["La", "1b", 0, 0.5, 0.397], ["Ag", "1c", 0.5, 0, 0.5318], ["In", "1d", 0.5, 0.5, 0.8761]], "relaxed_in": "r²SCAN", "starting_structure": "a calculated one from the Alexandria database"}, "values": {"sites": {"La1": {"Vzz_1e21_V_per_m2": -7.28, "asymmetry": 0.35, "isotope": "139La", "quadrupole_coupling_size_MHz": 36.3, "highest_NQR_line_MHz": 7.68}, "La2": {"Vzz_1e21_V_per_m2": 6.94, "asymmetry": 0.62, "isotope": "139La", "quadrupole_coupling_size_MHz": 34.6, "highest_NQR_line_MHz": 7.11}, "Ag": {"Vzz_1e21_V_per_m2": 3.83, "asymmetry": 0.32}, "In": {"Vzz_1e21_V_per_m2": 6.1, "asymmetry": 0.4, "Vzz_axis": "along a", "isotope": "115In", "quadrupole_coupling_size_MHz": 114, "highest_NQR_line_MHz": 18.7}}}, "ground_state": {"method": "r²SCAN", "program": "dft", "energy_above_hull_meV_per_atom": 33, "magnetic_order": "none"}, "notes_on_the_results": {"notes": ["By Löwdin's projections, In's p orbital along the axis of Vzz holds 0.70 electrons, and the two across it 0.86 each on average. These counts move charge from anions to cations, so they compare only between sites with like neighbours, and to about 0.03 electron. In our tests an imbalance of under 0.2 electron followed the gradient poorly.", "At La1, La2 and Ag, a coarser mesh of k-points may change the gradient by up to a quarter, or by 0.04 × 10²¹ V/m² where it is small.", "The remaining notes are on the crystal's structure and ground state.", "Another structure of this formula, one from the Materials Project in space group Fm-3m, lies 15 meV per atom below the crystal."]}, "run_times": {"this_property": ["r²SCAN single point with electric field gradients, 2 runs (4 atoms): 28 s (3,300 k-points) and 36 s (8,400 k-points) on 16 vCPUs.", "r²SCAN single point (4 atoms, 1,872 k-points): 1.7 min on 4 vCPUs (Intel Xeon).", "Together these used 24 vCPU-minutes."]}}